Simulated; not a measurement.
{"formula": "Pb6SeS5", "space_group": "C2/m", "property": "Bader charges", "method": {"name": "r²SCAN+rVV10, with Bader's analysis of the density", "program": "our DFT code", "known_error": "In our tests on over 100 crystals, our DFT code's and VASP's mean charges of an element differed by 0.01 e in the median, and by about 0.3 e at most, in perchlorates, where our DFT code's match a calculation with all the electrons."}, "notes": ["A Bader charge is not an oxidation state: in a salt it's usually smaller, and in an alloy it also counts how the atoms share the space.", "Our own script averages the atoms' charges, and gives any maximum of the density on a bond between two like atoms of a non-metal or metalloid to those atoms.", "The values leave out spin–orbit coupling.", "The remaining notes are on the crystal's structure and ground state.", "The ground state's two gaps alone don't show whether spin–orbit coupling has inverted the bands.", "Without spin–orbit coupling, the gap in r²SCAN+rVV10 of a compound of Pb, Bi or Po can be far wider than the real one, as it is in PbTe and Bi₂Te₃.", "With spin–orbit coupling a gap in r²SCAN+rVV10 is usually too narrow, unless the bands are inverted, so it needn't be nearer the real one than the gap without."], "values": {"mean_charges_e": {"Pb": 1.04, "Se": -0.95, "S": -1.05}, "mean_basin_volumes_Å3": {"Pb": 24.6, "Se": 31.3, "S": 28.3}}, "structure": {"cell": {"a": 7.317, "b": 12.682, "c": 7.319, "beta": 109.51}, "sites": [["Pb", "4i", 0.2546, 0, 0.7455], ["Pb", "8j", 0.2459, 0.3303, 0.7476], ["Se", "2a", 0, 0, 0], ["S", "2d", 0, 0.5, 0.5], ["S", "4g", 0, 0.3321, 0], ["S", "4h", 0, 0.1639, 0.5]], "relaxed_in": "r²SCAN+rVV10", "starting_structure": "a calculated one from the Alexandria database"}, "ground_state": {"method": "r²SCAN+rVV10", "program": "our DFT code", "energy_above_hull_meV_per_atom": 3, "magnetic_order": "none"}, "run_times": {"this_property": ["Our DFT code, r²SCAN+rVV10 single point with Bader charges (12 atoms, 5×5×5 k-mesh): 12 s on 16 vCPUs (Intel Xeon)."]}}